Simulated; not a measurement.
{"formula": "AgTe2F9", "space_group": "P-1", "property": "band gap", "method": {"name": "HSE06, without phonons or spin–orbit coupling, but for the values that name the coupling", "program": "dft"}, "notes": ["HSE06's band edges were sought on its k-mesh, at points where the ground state's bands lie at or near their edges, and where its own levels pointed to a narrower gap. So a place that symmetry doesn't fix is usually taken from those bands, and is only rough.", "The change that spin–orbit coupling makes to the gap is from HSE06 made self-consistent with it.", "Coordinates of k are in the reciprocal axes of the conventional cell."], "structure": {"cell": {"a": 4.638, "b": 9.09, "c": 9.272, "alpha": 110.75, "beta": 95.39, "gamma": 97.08}, "sites": [["Ag", "2i", 0.1264, 0.2481, 0.0476], ["Te", "2i", 0.1461, 0.424, 0.6968], ["Te", "2i", 0.3837, 0.9634, 0.6948], ["F", "2i", 0.0491, 0.4078, 0.3356], ["F", "2i", 0.1405, 0.5647, 0.1701], ["F", "2i", 0.1617, 0.9642, 0.8689], ["F", "2i", 0.2013, 0.7304, 0.4512], ["F", "2i", 0.2235, 0.2529, 0.7801], ["F", "2i", 0.2763, 0.0513, 0.4203], ["F", "2i", 0.3401, 0.8876, 0.1414], ["F", "2i", 0.3603, 0.5907, 0.8884], ["F", "2i", 0.478, 0.2049, 0.2636]], "relaxed_in": "r²SCAN", "starting_structure": "a guess, made by putting other elements into another crystal's structure, and relaxing or resizing it with learned potentials"}, "values": {"band_gap_eV": 5.5, "gap_type": "indirect, but nearly direct", "valence_top_at": "zone-boundary point k = (0.5, −0.5, 0)", "conduction_bottom_at": "near k = (−0.37, 0.03, 0.59)", "least_direct_gap_eV": 5.52, "least_direct_gap_at": "zone-boundary point k = (0.5, 0, 0)", "band_gap_with_spin_orbit_eV": 5.28, "least_direct_gap_with_spin_orbit_eV": 5.3}, "ground_state": {"method": "r²SCAN", "program": "dft", "energy_above_hull_meV_per_atom": 0, "band_gap_eV": 4.13, "band_gap_with_spin_orbit_eV": 3.9, "magnetic_order": "none"}, "notes_on_the_results": {"on_the_method": {"known_error": "In our tests on ten ionic halides to which it gave 4 to 6 eV, HSE06 was 1.1 to 2.6 eV narrower than the measured band gap."}}, "run_times": {"this_property": ["HSE06 single point with band energies, 2 runs (24 atoms, 16 k-points): 20 s (bands at 2 k-points) and 24 s (bands at 6 k-points) on 16 vCPUs (AMD EPYC).", "HSE06+SOC single point with band energies (24 atoms, 16 k-points, bands at 2 k-points): 2.2 min on 32 vCPUs (AMD EPYC).", "Together these used 83 vCPU-minutes."]}}